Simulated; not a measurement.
{"formula": "RbBa2P5O15", "space_group": "Pc", "property": "the gap in a hybrid whose exact exchange follows the crystal's screening at every distance", "method": {"name": "a range-separated dielectric-dependent hybrid, starting from the crystal as relaxed in r²SCAN", "program": "dft", "run_in": "DD-RSH-CAM with spin–orbit coupling", "in_general": "DD-RSH-CAM (Chen et al., 2018, Phys. Rev. Materials 2, 073803) has full exact exchange at short range, and at long range a share 1/ε∞, by r²SCAN. Elements beyond Ni bring spin–orbit coupling, except beside some lanthanides. Zero-point motion is omitted. On 37 semiconductors without O or Cu, at measured cells, its mean error was 0.16 eV, and plain HSE06's 0.22. Many oxides' gaps are 0.5 to 1 eV too wide. The DFT code gives the permittivity, the screening and the levels. Our own scripts fit the range, and find the band edges, taking levels between the k-mesh's points from a like hybrid of shorter range."}, "notes": ["The DFT code calculated the crystal as relaxed in r²SCAN, with no atom moved, and made its orbitals self-consistent in the dielectric-dependent hybrid DD-RSH-CAM. Here its share of exact exchange falls from 100% at short range to 39.8% at long range, and the rest is PBE's. The share is half way down when two electrons are 0.35 Å apart."], "values": {"band_gap_by_DD-RSH-CAM_in_eV": 9.97, "excess_of_the_least_direct_gap_over_the_band_gap_by_DD-RSH-CAM_in_eV": 0.04, "electronic_permittivity_by_r²SCAN": 2.51, "inverse_range_of_the_screening_in_Å⁻¹": 1.37}, "structure": {"cell": {"a": 8.716, "b": 7.334, "c": 13.935, "beta": 128.48}, "sites": [["Rb", "2a", 0, 0.1412, 0.0004], ["Ba", "2a", 0.1829, 0.3402, 0.3788], ["Ba", "2a", 0.5922, 0.3707, 0.2904], ["P", "2a", 0.0921, 0.3933, 0.6082], ["P", "2a", 0.3924, 0.158, 0.985], ["P", "2a", 0.4161, 0.152, 0.7836], ["P", "2a", 0.7601, 0.3456, 0.6195], ["P", "2a", 0.8058, 0.0494, 0.1866], ["O", "2a", 0.1987, 0.455, 0.1986], ["O", "2a", 0.2353, 0.2242, 0.646], ["O", "2a", 0.2953, 0.013, 0.4789], ["O", "2a", 0.3289, 0.2117, 0.8533], ["O", "2a", 0.361, 0.3239, 0.0338], ["O", "2a", 0.4242, 0.049, 0.2773], ["O", "2a", 0.5777, 0.3591, 0.4899], ["O", "2a", 0.5896, 0.2674, 0.8291], ["O", "2a", 0.621, 0.1231, 0.0555], ["O", "2a", 0.7587, 0.1634, 0.6816], ["O", "2a", 0.8112, 0.1244, 0.2882], ["O", "2a", 0.8167, 0.4961, 0.7075], ["O", "2a", 0.9364, 0.2987, 0.616], ["O", "2a", 0.979, 0.0825, 0.1922], ["O", "2a", 0.9947, 0.435, 0.4769]], "relaxed_in": "r²SCAN", "starting_structure": "a measured one from the Crystallography Open Database"}, "notes_on_the_results": {"notes": ["The share at long range is the inverse of the electronic permittivity, which by perturbation theory in r²SCAN is 2.51, the mean of the principal values 2.48, 2.52 and 2.53.", "The inverse range, μ = 1.37 Å⁻¹, is fitted to the screening, as calculated at 1572 wavevectors in the random-phase approximation on r²SCAN's bands.", "Band gap in DD-RSH-CAM, with spin–orbit coupling: 9.97 eV, indirect, from the zone-boundary point k = (0.5, 0.5, 0) to Γ. The least direct gap is 10.01 eV, at Γ. Without the coupling the band gap is the same. Here k is in the reciprocal axes of the conventional cell."]}, "run_times": {"this_calculation": ["r²SCAN DFPT permittivity and Born charges with their ground state (46 atoms, 18 k-points, further k-points of its own for the field's response): 33 s on 16 vCPUs (AMD EPYC).", "RPA@r²SCAN dielectric matrix at one q-point with its ground state (46 atoms, 2 k-points, 2,909 empty bands, 100 eV screening cutoff): 4.9 min on 16 vCPUs (AMD EPYC).", "DD-RSH-CAM single point (46 atoms, 8 k-points): 3.2 min on 16 vCPUs (AMD EPYC).", "DD-RSH-CAM's screened stand-in single point with band energies (46 atoms, 8 k-points, bands at 5 k-points): 8.9 min on 16 vCPUs (AMD EPYC).", "r²SCAN+SOC single point with band energies (46 atoms, 12 k-points, with a search for the band edges over many further k-points): 2.7 min on 16 vCPUs (Intel Xeon).", "DD-RSH-CAM+SOC single point (46 atoms, 8 k-points): 30 min on 32 vCPUs (AMD EPYC).", "DD-RSH-CAM's screened stand-in+SOC single point with band energies (46 atoms, 8 k-points, bands at 1 k-point): 3.7 h on 8 vCPUs (Intel Xeon).", "Together these used 51 vCPU-hours."]}}